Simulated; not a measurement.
{"conductor": "W (bcc)", "boundary": "Σ3 (112)[1-10] symmetric tilt boundary (the coherent twin)", "disorientation_deg": 60.0, "guest": "Sn", "series": ["The resistance that guests add to the Σ3 (112)[1-10] symmetric tilt boundary of W (bcc)", "The resistance that Sn adds to conductors' grain boundaries"], "method": "Landauer transmission at zero bias between two semi-infinite perfect crystals, from plane-wave PAW DFT in our DFT code, in r²SCAN, PBEsol, LAK (the meta-GGA of Lebeda, Aschebrock and Kümmel) and PBEsol+SOC (with spin–orbit coupling), all on one structure. The junction's potential comes from a slab of 39 atoms, with about 15 Å or more of each crystal, k-points that span 38 Å or more, a Gaussian smearing of 0.1 eV and no search for lower electronic states. Each crystal's potential comes from a bulk run of its own. The plane waves fade out smoothly around 330 eV in r²SCAN, 330 eV in PBEsol, 570 eV in LAK and 330 eV in PBEsol+SOC. The conductance per area, G, is averaged over the electrons' energies at 300 K, with the atoms at rest, and is summed over 2,728 inequivalent k-points in r²SCAN, which the program refined. With G₁ and G₂ the perfect crystals' ballistic conductances, the specific resistance is 1/G − (1/G₁ + 1/G₂)/2, a formula that takes the arriving electrons' directions to be randomised. 1 fΩ m² is 10⁻¹⁵ Ω m². Those sizes and methods are of the cell with 8.13 guests per nm². The clean boundary has the same cutoffs, in its own repeat.", "structure_found_by": "The clean boundary is flat, ordered and at 0 K. 3,727 trials on interatomic potentials, ranked by the learned potential PET-MAD, proposed its forms. r²SCAN relaxed the best in a periodic bicrystal, whose boundaries are about 13 Å apart, and this is the lowest that ended soundly, or the simplest that ties with it. It was then set between two perfect crystals at r²SCAN's lattice, which were held at the offset of that bicrystal's grains, and r²SCAN relaxed the 19 Å between them again, in a slab with about 7 Å or more of each. At 1.36 guests per nm², a learned potential proposed the guest's sites, r²SCAN relaxed 3 of them, and the lowest sound one was taken. Each denser cell starts from that site in a smaller repeat, with no new search, so it needn't be the lowest form at its coverage, and whether it would form wasn't calculated. Every cell was relaxed as a bicrystal with guests at one of its two boundaries, whose grains could part and slide, and then between perfect crystals as the clean one was. The guests are an ordered array, and not a random one. The dilute guest had no moment over 0.1 μB, so no cell has spin.", "tests": "On 15 ordered grain boundaries in 11 conductors, 25 Å of each crystal in the slab changed the resistance by at most 0.5%. Relaxing a region about 10 Å thicker around each of those boundaries changed its resistance by at most 2%. As a second code, SIESTA with TBtrans repeated 200 of our smaller ordered boundaries in PBEsol, on the same structures and by the same formula. Of those, 95 had a guest, and 183 were drawn at random. It gave no result on 2 more. Our DFT code's whole resistance differed from SIESTA's by a median 1.3%, and by at most 20%. In seven null tests, in which the guest was the host's own atom in a shaken supercell, the resistance came within 1.5% of the clean boundary's, and our margin for a real change is twice that. Without the refined run, what the guests add in the main method moved by a median 0.2% of the clean boundary's resistance, and by at most 3%, in 51 cells of 19 cases. A null test at copper's coherent twin was then 3.6% off, so without that run the margin is 7% at a boundary that reflects under a tenth.", "lab_check": "We found no usable measurement of what a known amount of an impurity adds to a boundary's resistance. On elemental metals' clean boundaries this method missed its lab check, as in earlier studies, since real polycrystals resisted up to several times as much.", "the_dilute_site": {"about": "In r²SCAN, PBEsol and RPBE, on r²SCAN's structures, scaled to each method's lattice, at a fixed length and at 0 K. A negative energy favours the boundary over the guest's lowest site in the bulk. In 20 tests, twice the area moved such an energy by about 0.04 eV on average (3 to 6% of the mean size), and by 0.2 eV at most. The lab check above isn't of these energies.", "sort": "in place of W", "distance_from_the_boundary's_plane_A": 1.34, "segregation_energy_eV": {"r²SCAN": -0.46, "PBEsol": -0.41, "RPBE": -0.42}}, "by_coverage": [{"guests_per_nm2": 1.36, "guests'_spacing_along_their_rows_and_between_those_A": [9.0, 8.2], "doubts": ["Some of these results are doubtful; see the notes after them."], "results": {"r²SCAN": {"specific_resistance_fOhm_m2": 1.25, "conductance_per_fOhm_m2": 0.4099, "perfect_crystal's_ballistic_conductance_per_fOhm_m2": 0.838, "percent_of_channels_reflected": 51.1, "program's_estimate_of_the_k_sum's_error_in_the_conductance_percent": 0.8}, "PBEsol": {"specific_resistance_fOhm_m2": 1.17, "conductance_per_fOhm_m2": 0.444, "perfect_crystal's_ballistic_conductance_per_fOhm_m2": 0.922, "percent_of_channels_reflected": 51.8, "program's_estimate_of_the_k_sum's_error_in_the_conductance_percent": 0.9}, "LAK": {"specific_resistance_fOhm_m2": 1.43, "conductance_per_fOhm_m2": 0.3571, "perfect_crystal's_ballistic_conductance_per_fOhm_m2": 0.731, "percent_of_channels_reflected": 51.2, "program's_estimate_of_the_k_sum's_error_in_the_conductance_percent": 0.7}, "PBEsol+SOC": {"specific_resistance_fOhm_m2": 1.36, "conductance_per_fOhm_m2": 0.3794, "perfect_crystal's_ballistic_conductance_per_fOhm_m2": 0.782, "percent_of_channels_reflected": 51.5, "program's_estimate_of_the_k_sum's_error_in_the_conductance_percent": 0.9}}, "clean_boundary's_specific_resistance_fOhm_m2": {"r²SCAN": 0.996, "PBEsol": 0.964, "LAK": 1.11, "PBEsol+SOC": 1.19}, "added_resistance_fOhm_m2": {"r²SCAN": 0.252, "PBEsol": 0.204, "LAK": 0.33, "PBEsol+SOC": 0.17}, "added_as_percent_of_the_clean": {"r²SCAN": 25, "PBEsol": 21, "LAK": 30, "PBEsol+SOC": 14}, "agreement": "All 4 methods with a value have it raise the resistance, by 14% to 30%.", "in_r²SCAN": {"guest's_neighbours_within_1.25_times_its_shortest_bonds_A": {"W": [2.75, 2.79, 2.79, 2.81, 2.81, 2.85, 2.87, 2.87, 3.14, 3.14, 3.15, 3.16, 3.16]}, "widening_over_the_clean_boundary_A": 0.03, "grains'_slide_from_the_start_A": 0.05, "largest_change_in_a_distance_under_3.5_A_from_the_start_A": 0.02, "guest's_Bader_charge_e": -0.07}, "notes_on_the_results": {"doubts": ["The methods differ by more than twofold on what the guest adds, so its size is unsettled.", "In r²SCAN and PBEsol and LAK and PBEsol+SOC this cell or the clean one lacks the second, refined self-consistent run, so their difference is less sure.", "In the transmission's longer slab r²SCAN leaves a force of 0.11 eV/Å on a relaxed atom."]}}, {"guests_per_nm2": 2.71, "guests'_spacing_along_their_rows_and_between_those_A": [5.3, 7.0], "doubts": ["Some of these results are doubtful; see the notes after them."], "results": {"r²SCAN": {"specific_resistance_fOhm_m2": 1.61, "conductance_per_fOhm_m2": 0.3571, "perfect_crystal's_ballistic_conductance_per_fOhm_m2": 0.837, "percent_of_channels_reflected": 57.4, "program's_estimate_of_the_k_sum's_error_in_the_conductance_percent": 0.7}, "PBEsol": {"specific_resistance_fOhm_m2": 1.46, "conductance_per_fOhm_m2": 0.3931, "perfect_crystal's_ballistic_conductance_per_fOhm_m2": 0.922, "percent_of_channels_reflected": 57.4, "program's_estimate_of_the_k_sum's_error_in_the_conductance_percent": 0.7}, "LAK": {"specific_resistance_fOhm_m2": 1.86, "conductance_per_fOhm_m2": 0.3096, "perfect_crystal's_ballistic_conductance_per_fOhm_m2": 0.731, "percent_of_channels_reflected": 57.7, "program's_estimate_of_the_k_sum's_error_in_the_conductance_percent": 0.7}, "PBEsol+SOC": {"specific_resistance_fOhm_m2": 1.76, "conductance_per_fOhm_m2": 0.329, "perfect_crystal's_ballistic_conductance_per_fOhm_m2": 0.781, "percent_of_channels_reflected": 57.9, "program's_estimate_of_the_k_sum's_error_in_the_conductance_percent": 0.8}}, "clean_boundary's_specific_resistance_fOhm_m2": {"r²SCAN": 0.996, "PBEsol": 0.964, "LAK": 1.11, "PBEsol+SOC": 1.19}, "added_resistance_fOhm_m2": {"r²SCAN": 0.611, "PBEsol": 0.495, "LAK": 0.76, "PBEsol+SOC": 0.57}, "added_as_percent_of_the_clean": {"r²SCAN": 61, "PBEsol": 51, "LAK": 69, "PBEsol+SOC": 48}, "agreement": "All 4 methods with a value have it raise the resistance, by 48% to 69%.", "in_r²SCAN": {"guest's_neighbours_within_1.25_times_its_shortest_bonds_A": {"W": [2.76, 2.79, 2.8, 2.8, 2.82, 2.83, 2.87, 2.88, 3.08, 3.12, 3.15, 3.15, 3.16]}, "widening_over_the_clean_boundary_A": 0.05, "grains'_slide_from_the_start_A": 0.12, "largest_change_in_a_distance_under_3.5_A_from_the_start_A": 0.31, "guest's_Bader_charge_e": -0.06}, "notes_on_the_results": {"doubts": ["In r²SCAN and PBEsol and LAK and PBEsol+SOC this cell or the clean one lacks the second, refined self-consistent run, so their difference is less sure.", "In the transmission's longer slab r²SCAN leaves a force of 0.12 eV/Å on a relaxed atom."]}}, {"guests_per_nm2": 8.13, "guests'_spacing_along_their_rows_and_between_those_A": [2.7, 4.5], "doubts": ["Some of these results are doubtful; see the notes after them."], "results": {"r²SCAN": {"specific_resistance_fOhm_m2": 2.22, "conductance_per_fOhm_m2": 0.2932, "perfect_crystal's_ballistic_conductance_per_fOhm_m2": 0.837, "percent_of_channels_reflected": 65.0, "program's_estimate_of_the_k_sum's_error_in_the_conductance_percent": 0.7}, "PBEsol": {"specific_resistance_fOhm_m2": 2.09, "conductance_per_fOhm_m2": 0.3152, "perfect_crystal's_ballistic_conductance_per_fOhm_m2": 0.922, "percent_of_channels_reflected": 65.8, "program's_estimate_of_the_k_sum's_error_in_the_conductance_percent": 0.7}, "LAK": {"specific_resistance_fOhm_m2": 2.34, "conductance_per_fOhm_m2": 0.2701, "perfect_crystal's_ballistic_conductance_per_fOhm_m2": 0.732, "percent_of_channels_reflected": 63.1, "program's_estimate_of_the_k_sum's_error_in_the_conductance_percent": 0.7}, "PBEsol+SOC": {"specific_resistance_fOhm_m2": 2.34, "conductance_per_fOhm_m2": 0.2762, "perfect_crystal's_ballistic_conductance_per_fOhm_m2": 0.782, "percent_of_channels_reflected": 64.7, "program's_estimate_of_the_k_sum's_error_in_the_conductance_percent": 0.8}}, "clean_boundary's_specific_resistance_fOhm_m2": {"r²SCAN": 0.996, "PBEsol": 0.964, "LAK": 1.11, "PBEsol+SOC": 1.19}, "added_resistance_fOhm_m2": {"r²SCAN": 1.22, "PBEsol": 1.12, "LAK": 1.23, "PBEsol+SOC": 1.15}, "added_as_percent_of_the_clean": {"r²SCAN": 123, "PBEsol": 117, "LAK": 111, "PBEsol+SOC": 97}, "agreement": "All 4 methods with a value have it raise the resistance, by 97% to 123%.", "in_r²SCAN": {"guest's_neighbours_within_1.25_times_its_shortest_bonds_A": {"Sn": [2.74, 2.74], "W": [2.82, 2.82, 2.82, 2.82, 2.82, 2.83, 3.13, 3.13, 3.29, 3.37, 3.37]}, "widening_over_the_clean_boundary_A": 0.2, "grains'_slide_from_the_start_A": 0.09, "largest_change_in_a_distance_under_3.5_A_from_the_start_A": 0.27, "guest's_Bader_charge_e": -0.08}, "notes_on_the_results": {"doubts": ["In r²SCAN and PBEsol and LAK and PBEsol+SOC this cell or the clean one lacks the second, refined self-consistent run, so their difference is less sure.", "In the transmission's longer slab r²SCAN leaves a force of 0.12 eV/Å on a relaxed atom."]}}], "the_boundary": {"about": "In r²SCAN, for the clean boundary in the periodic bicrystal. A bond joins atoms within 3.83 Å. An atom is disturbed if its neighbours lie, as a root mean square, over a tenth of the shortest bond from their places in either grain.", "lattice_constants_A": [3.169, 3.169, 3.169], "energy_J_m2": 0.831, "excess_volume_A3_per_A2": 0.09, "repeat's_area_A2": 12.3, "the_boundary's_plane_is": "a mirror", "disturbed_atoms_per_nm2": 24.4, "net_bonds_missing_per_nm2": 8.1, "shortest_distances_A": {"bicrystal": {"W–W": 2.72}, "bulk": {"W–W": 2.74}}}, "structure_at_8.13_guests_per_nm2": {"guest's_place_among_the_atoms_between_counted_from_0": 6, "repeat_in_the_plane_A": [[4.4816, 0.0, 0.0], [0.0, 2.7444, 0.0]], "lower_crystal": {"fills_the_heights_below_A": 3.276, "vectors_A": [[0.0, 2.7444, 0.0], [-4.4816, 0.0, 0.0], [2.2408, -0.9148, 1.2937]], "atoms_A": [["W", 2.239, 1.318, 6.51]]}, "atoms_between_A": [["W", 2.239, 0.411, 3.925], ["W", -0.002, 2.247, 5.219], ["W", 2.239, 1.326, 6.516], ["W", -0.002, 0.427, 7.791], ["W", 2.239, 2.235, 9.069], ["W", -0.002, 1.386, 10.395], ["Sn", 2.239, 0.343, 11.756], ["W", -0.002, 2.337, 13.297], ["W", 2.239, 0.486, 14.582], ["W", -0.002, 1.422, 15.878], ["W", 2.239, 2.328, 17.139], ["W", -0.002, 0.509, 18.451], ["W", 2.239, 1.407, 19.74], ["W", -0.002, 2.326, 21.042], ["W", 2.239, 0.502, 22.329]], "upper_crystal": {"fills_the_heights_above_A": 22.976, "vectors_A": [[0.0, -2.7444, 0.0], [4.4816, 0.0, 0.0], [-2.2408, 0.9148, 1.2937]], "atoms_A": [["W", 2.239, 1.413, 19.741]]}}, "run_times": ["r²SCAN relaxation between two leads, in our DFT code, 2 runs (25 atoms): 31 to 105 s each on 16 vCPUs (AMD EPYC, AMD EPYC 9755).", "r²SCAN relaxation of a bicrystal and its third vector, in our DFT code, 2 runs (120 atoms): 101 to 118 s each on 32 vCPUs (AMD EPYC, Intel Xeon).", "r²SCAN relaxation between two leads, in our DFT code, 2 runs (75 to 150 atoms): 97 to 433 s each on 32 vCPUs (AMD EPYC, Intel Xeon).", "r²SCAN transmission in our DFT code, 2 runs (117 to 234 atoms): 1,625 to 4,253 s each on 32 vCPUs (AMD EPYC).", "PBEsol transmission in our DFT code, 2 runs (117 to 234 atoms): 1,346 to 4,236 s each on 32 vCPUs (AMD EPYC).", "LAK transmission in our DFT code, 2 runs (117 to 234 atoms): 1,899 to 17,414 s each on 32 vCPUs (AMD EPYC).", "PBEsol+SOC transmission in our DFT code, 3 runs (39 to 234 atoms): 74 to 2,144 s each on one H100.", "r²SCAN transmission in our DFT code, 2 runs (39 atoms): 390 to 1,472 s each on 16 vCPUs (AMD EPYC 9755, Intel Xeon Platinum 8259CL).", "PBEsol transmission in our DFT code, 2 runs (39 atoms): 310 to 902 s each on 16 vCPUs (AMD EPYC, Intel Xeon 6975P-C).", "LAK transmission in our DFT code, 2 runs (39 atoms): 623 to 1,564 s each on 16 vCPUs (AMD EPYC 9755).", "r²SCAN relaxation of a bicrystal and its third vector, in our DFT code, 4 runs (20 to 60 atoms): 28 to 149 s each on 16 vCPUs (AMD EPYC, AMD EPYC 9755, Intel Xeon 6975P-C).", "PBEsol+SOC transmission in our DFT code (39 atoms): 2,224 s on 32 vCPUs (AMD EPYC)."]}